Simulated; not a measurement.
{"material": "amorphous Hf₉₅Zr₅ oxide", "family": "amorphous high-κ oxides", "design": {"base": "Hf", "second": "Zr", "second_percent": 5, "third": null, "third_percent": 0, "fourth": null, "fourth_percent": 0, "nitrogen": 0}, "nominal_atomic_percent": {"Hf": 31.67, "O": 66.67, "Zr": 1.67}, "method": "The learned potential PET-MAD-S 1.6 cooled 6 melts of about 99 atoms (starting temperature 4200 to 4500 K) at 93 to 290 K/ps, with its pressure corrected to DFT's, to 45% of their starting temperature, and then to 300 K in a few ps. r²SCAN+rVV10 then relaxed each glass's atoms and volume at 0 K. Springs kept the hot anions from pairing. So fast a quench leaves more disorder than a real glass has, and the composition may really crystallise or unmix. VASP then calculated the cells in r²SCAN+rVV10 at one k-point, without spin. A cell counts as relaxed if no force is over 0.15 eV/Å. A learned potential proposes how the ions follow a strain or a field, and directions in which it slides are pinned. That can leave one cell's modulus a fifth too high. The moduli are Voigt's averages, an upper bound. Neighbours are counted within 1.32 times the cation's usual distance to its three nearest anions, and their means are over the cations. The mean bond length averages each kind of bond's median. The formation energy is from the elements' crystals and molecules, whose runs had their own cutoff and k-meshes, with no correction. The electrons' responses are plain r²SCAN's. The spectrum is of independent electrons on a finer mesh, with the empty bands raised by HSE06's shift. Tauc's line is fitted where α is 30,000 to 200,000 per cm, and no gap is given where it ends well below the cells' lowest transitions. The index is at 633 nm, from ε∞ in a finite field, with that spectrum's dispersion.", "check_against_measurements": {"summary": "Against measurements on dense films and bulk glasses of oxides and oxynitrides, this method's mean error, and its root-mean-square error in a change, were: density 1% low and 5% (45 cases); Young's modulus 18% low and 21% (29 cases); index 1% high and 3% (34 cases); dielectric constant κ 3% low and 37% (76 cases); Tauc gap 13% low and 23% (31 cases, and 1 with no value). Over amorphous materials of all sorts, they were 1% high and 2% for 50 bond lengths, and 1% high and 13% for 53 coordination numbers. No formation energy or thermal conductivity was compared.", "properties": {"density": {"bar": "met", "least_change_taken_as_resolved": "12%"}, "Young's modulus": {"bar": "missed, with an error in a change of 21% (23% among films), against a bar of 11% and 64% for predicting no change", "least_change_taken_as_resolved": "26%"}, "refractive index": {"bar": "missed, with an error in a change of 4.1% among films, against a bar of 3.5% and 19% for predicting no change", "least_change_taken_as_resolved": "7%"}, "dielectric constant κ": {"bar": "missed, with an error in a change of 37% (45% among films), against a bar of 15% and 90% for predicting no change", "least_change_taken_as_resolved": "57%"}, "Tauc gap": {"bar": "missed, with an error in a change of 23%, against a bar of 9% and 39% for predicting no change", "least_change_taken_as_resolved": "26%"}, "mean bond length": {"bar": "missed, with an error in a change of 2.7% among films, against a bar of 2% and 22% for predicting no change", "least_change_taken_as_resolved": "4%"}, "mean coordination number": {"bar": "missed, with an error in a change of 13% (15% among films), against a bar of 10% and 69% for predicting no change", "least_change_taken_as_resolved": "17%"}}}, "density_g_per_cm3": {"mean": 9.328, "standard_error": 0.05, "cells": 6}, "youngs_modulus_gpa": {"mean": 145.289, "standard_error": 6.36, "cells": 6}, "refractive_index": {"mean": 2.104, "standard_error": 0.008, "cells": 4}, "static_dielectric_constant": {"mean": 19.274, "standard_error": 0.822, "cells": 4}, "tauc_gap_ev": {"mean": 5.415, "standard_error": 0.063, "cells": 4}, "mean_coordination": {"mean": 6.505, "standard_error": 0.077, "cells": 6}, "mean_bond_length_angstrom": {"mean": 2.107, "standard_error": 0.005, "cells": 6}, "formation_energy_ev_per_atom": {"mean": -3.728, "standard_error": 0.004, "cells": 6}, "reuss_lower_bound_on_youngs_modulus_gpa": 125.772, "neighbours": {"Hf": {"O": {"number": 6.495, "median_distance_angstrom": 2.106}}, "O": {"Hf": {"number": 3.083, "median_distance_angstrom": 2.106}, "Zr": {"number": 0.169, "median_distance_angstrom": 2.137}}, "Zr": {"O": {"number": 6.7, "median_distance_angstrom": 2.137}}}, "spectrum": {"note": "Near and below the gap it includes the defect states that so fast a quench leaves.", "photon_energy_ev": [4.4, 4.9, 5.4, 5.9, 6.4, 6.9, 7.4, 7.9, 8.4], "epsilon_2": [0.0, 0.0, 0.033, 0.311, 1.13, 2.467, 4.058, 5.139, 5.65]}, "notes_on_the_results": {"remarks": ["1 of the 6 melts showed Bragg peaks at first, and ended amorphous only when cooled again, faster.", "HSE06's highest filled and lowest empty levels at Γ, which may be a defect's, lie 5.12, 5.26, 5.24, 5.46 eV apart in the cells. It puts the six levels on each side of the gap 1.11 eV further apart, on average, than r²SCAN does.", "Tauc's line is fitted to the cells' mean r²SCAN spectrum of independent electrons, raised by that much, where α is 30,000 to 200,000 cm⁻¹. α first reaches 10,000 cm⁻¹ at 5.55 eV and 100,000 cm⁻¹ at 6.25 eV.", "The cells' own indices are 2.109, 2.087, 2.097, 2.124, and those cells' mean density is 9.336 g/cm³."]}, "run_times": ["melt and quench on the learned potential PET-MAD-S 1.6, 4 runs (99 atoms): 4,427 to 6,131 s each on 4 vCPUs (AMD EPYC).", "r²SCAN+rVV10 relaxation in VASP, 6 runs (99 atoms): 254 to 1,139 s each on 16 vCPUs (AMD EPYC, Intel Xeon).", "r²SCAN response to a field in VASP, 4 runs (99 atoms): 843 to 1,996 s each on 16 vCPUs (AMD EPYC, Intel Xeon).", "r²SCAN+rVV10 force constants in VASP, 4 runs (99 atoms): 534 to 1,005 s each on 16 vCPUs (AMD EPYC, Intel Xeon).", "r²SCAN+rVV10 elastic constants in VASP, 6 runs (99 atoms): 823 to 1,295 s each on 16 vCPUs (AMD EPYC, Intel Xeon).", "HSE06 levels in VASP, 4 runs (99 atoms): 173 to 1,068 s each on 16 vCPUs (AMD EPYC, Intel Xeon).", "r²SCAN optical spectrum in VASP, 4 runs (99 atoms): 512 to 818 s each on 16 vCPUs (AMD EPYC, Intel Xeon).", "melt and quench on the learned potential PET-MAD-S 1.6 (with VASP's single points, to correct its pressure), 2 runs (99 atoms): 7,315 to 7,684 s each on 4 vCPUs (AMD EPYC)."]}